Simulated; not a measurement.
{"formula": "Tl2TiW3O12", "space_group": "C2", "property": "electric field gradients and quadrupole couplings", "method": {"name": "r²SCAN", "program": "dft", "known_error": "In our tests on 74 crystals, 83 quadrupole couplings of various elements lay typically 10% from the measured ones, and within 25% four times in five, though small ones can be far off."}, "notes": ["The gradients are for atoms at rest. Vzz is the tensor's principal value of largest size. A coupling is the size of eQVzz/h, for the isotope's tabulated quadrupole moment Q (Stone, IAEA, INDC(NDS)-0833, 2021). A site's number counts its element's sites in the structure's order.", "Spin–orbit coupling is left out, which can move the gradients at and beside Tl and W. In our tests it moved some heavy elements' by next to nothing, and Bi's in Bi₂Se₃ by over half.", "The remaining notes are on the crystal's structure and ground state.", "In a wide-gap oxide of Ti, V, Nb, Ta, Mo or W, the gap in r²SCAN is typically 0 to 15% below the measured edge of absorption, by our tests."], "caution": "Some of these results are doubtful; see the notes after them.", "structure": {"cell": {"a": 12.247, "b": 7.465, "c": 7.182, "beta": 123.75}, "sites": [["Tl", "4c", 0.1342, 0, 0.3674], ["Ti", "2a", 0, 0.6143, 0], ["W", "2b", 0, 0.5747, 0.5], ["W", "4c", 0.2489, 0.3259, 0.0173], ["O", "4c", 0.0597, 0.6215, 0.3148], ["O", "4c", 0.1266, 0.4339, 0.055], ["O", "4c", 0.1272, 0.4196, 0.6877], ["O", "4c", 0.1278, 0.8021, 0.0597], ["O", "4c", 0.1301, 0.7874, 0.6862], ["O", "4c", 0.1824, 0.1059, 0.9407]], "relaxed_in": "r²SCAN", "starting_structure": "a guess, made by putting other elements into another crystal's structure, and relaxing or resizing it with learned potentials"}, "values": {"sites": {"Tl": {"Vzz_1e21_V_per_m2": -12.3, "asymmetry": 0.85}, "Ti": {"Vzz_1e21_V_per_m2": -1.11, "asymmetry": 1.0, "isotope": "49Ti", "quadrupole_coupling_size_MHz": 6.63, "highest_NQR_line_MHz": 1.27}, "W1": {"Vzz_1e21_V_per_m2": -30.7, "asymmetry": 0.52}, "W2": {"Vzz_1e21_V_per_m2": -37.5, "asymmetry": 0.31}, "O1": {"Vzz_1e21_V_per_m2": 2.8, "asymmetry": 0.49, "isotope": "17O", "quadrupole_coupling_size_MHz": 1.73, "highest_NQR_line_MHz": 0.498}, "O2": {"Vzz_1e21_V_per_m2": 2.56, "asymmetry": 0.49, "isotope": "17O", "quadrupole_coupling_size_MHz": 1.58, "highest_NQR_line_MHz": 0.455}, "O3": {"Vzz_1e21_V_per_m2": 2.82, "asymmetry": 0.67, "isotope": "17O", "quadrupole_coupling_size_MHz": 1.75, "highest_NQR_line_MHz": 0.489}, "O4": {"Vzz_1e21_V_per_m2": 2.86, "asymmetry": 0.5, "isotope": "17O", "quadrupole_coupling_size_MHz": 1.77, "highest_NQR_line_MHz": 0.507}, "O5": {"Vzz_1e21_V_per_m2": 3.18, "asymmetry": 0.48, "isotope": "17O", "quadrupole_coupling_size_MHz": 1.97, "highest_NQR_line_MHz": 0.567}, "O6": {"Vzz_1e21_V_per_m2": 2.92, "asymmetry": 0.85, "isotope": "17O", "quadrupole_coupling_size_MHz": 1.8, "highest_NQR_line_MHz": 0.489}}}, "ground_state": {"method": "r²SCAN", "program": "dft", "energy_above_hull_meV_per_atom": 0, "magnetic_order": "none"}, "notes_on_the_results": {"notes": ["We haven't compared a gradient at Tl, W1 and W2 with measurement, so the known error doesn't cover it.", "Where the asymmetry is near 1, Vzz's sign and axis say little."]}, "run_times": {"this_property": ["r²SCAN single point with electric field gradients (18 atoms, 144 k-points): 14 s on 16 vCPUs (AMD EPYC)."]}}